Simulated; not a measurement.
{"formula": "RhSb3", "space_group": "Im-3", "property": "the elastic constants, and the bulk, shear and Young's moduli", "method": {"name": "small strains, starting from the crystal as relaxed in r²SCAN+D3", "program": "our DFT code", "run_in": "r²SCAN+D3", "as_run": ["Our DFT code strained the relaxed crystal, in r²SCAN+D3."], "in_general": "The cell is strained slightly along each independent direction, its atoms are relaxed, and the elastic constants are read from the stresses, in the ground state's own method and magnetic order. The moduli are Hill's means for a dense polycrystal at 0 K. They say how a perfect crystal gives at first, and nothing of when it yields or breaks. Our DFT code, VASP or ABINIT gives the forces and stresses, and our own scripts fit the constants to them. Outside our DFT code they also relax the atoms, and they correct VASP's stress for its cutoff."}, "notes": ["Our DFT code strained the relaxed crystal, in r²SCAN+D3."], "structure": {"cell": {"a": 9.262}, "sites": [["Rh", "8c", 0.25, 0.25, 0.25], ["Sb", "24g", 0, 0.1542, 0.3397]], "relaxed_in": "r²SCAN+D3", "starting_structure": "a measured one from the Crystallography Open Database"}, "values": {"bulk_modulus_in_GPa": 102, "shear_modulus_in_GPa": 61, "Young's_modulus_in_GPa": 153}, "notes_on_the_results": {"notes": ["Elastic constants in GPa (atoms relaxed under strains of about 2%): C₁₁ = 202, C₁₂ = 52.2, C₄₄ = 53.7.", "A polycrystal, by Hill's mean: bulk modulus 102 GPa, shear modulus 61.3 GPa, Young's modulus 153 GPa, Poisson's ratio 0.25."]}, "run_times": {"this_calculation": ["Our DFT code, r²SCAN+D3 relaxation in a fixed cell for the elastic constants, 2 runs (16 atoms, 9×9×9 k-mesh, 5 steps): 7.3 to 7.9 min each on 16 vCPUs (Intel Xeon)."]}}